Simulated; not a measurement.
{"formula": "BaCuTe2O7", "space_group": "Ama2", "property": "surface energy and band edges", "of": {"face": "(0 1 0)", "termination": "half a plane of O, with O at 0.30 Å beneath it as cut"}, "method": {"name": "r²SCAN on a slab, with HSE06 for the band edges that are marked so", "program": "dft", "known_error": "Magnets with a gap are untested, and on ten faces of other crystals ionisation energies were on average 0.8 eV too low in r²SCAN and 0.4 eV off in HSE06, and up to 1.7 and 1.1 too low."}, "notes": ["The slab was started in the crystal's magnetic order, and no other was tried at the face.", "The band edges are the crystal's own, and leave out the face's states in the gap.", "The moments are sizes, for each element's outermost atoms, however deep those lie. Each is within a sphere whose radius is about 0.4 of its atom's shortest bond, so a change in that bond at the face changes the value by that alone.", "The cut leaves half of one plane on each side, and a face that ends in a whole plane can have very different values.", "The cut breaks 5.0 Cu–O (2.35 Å) and 5.0 Te–O (1.99 Å) bonds per nm², for the two new faces together.", "The slab's atoms weren't shaken in DFT, so any distortion that orders the orbitals at the face may have been missed. In our tests with a U on six faces whose ions have a choice of orbitals, shaking lowered two surface energies, by 12 and 23%.", "The slab is bare and stoichiometric. A learned potential (PET-OMat) chose its cut and starting positions, from which r²SCAN relaxed it, with its middle held. A reconstruction may have been missed.", "The values leave out spin–orbit coupling.", "The remaining notes are on the crystal's structure and ground state.", "r²SCAN can choose the wrong magnetic order, or give one to a crystal that really has none."], "caution": "The crystal's structure or ground state is in some doubt; see the notes after the results.", "values": {"surface_energy_J_per_m2": 0.65, "ionisation_energy_eV": 7.58, "electron_affinity_eV": 5.9, "ionisation_energy_hse06_eV": 8.73, "electron_affinity_hse06_eV": 5.08, "gap_at_face_eV": 1.48, "filled_surface_states_above_valence_top_eV": 0.2, "tensile_surface_stress_averaged_over_directions_N_per_m": 0.2, "outer_atoms_move_out_from_slab_middle_A": {"O": 0.28}, "moment_within_spheres_of_topmost_atoms_μB": {"Cu": 0.65}, "their_moment_within_spheres_in_the_crystal_μB": {"Cu": 0.67}}, "structure": {"cell": {"a": 5.492, "b": 15.6, "c": 7.226}, "sites": [["Ba", "4b", 0.25, 0.2094, 0], ["Cu", "4b", 0.25, 0.1317, 0.4908], ["Te", "4b", 0.25, 0.4224, 0.7407], ["Te", "4b", 0.25, 0.4289, 0.2448], ["O", "4a", 0, 0, 0.1331], ["O", "4b", 0.25, 0.3665, 0.4991], ["O", "4b", 0.25, 0.4811, 0.9738], ["O", "8c", 0.0023, 0.3435, 0.8109], ["O", "8c", 0.0073, 0.1449, 0.6879]], "relaxed_in": "r²SCAN", "starting_structure": "a measured one from the Crystallography Open Database", "slab": {"atoms": 132, "thickness_A": 23.4, "surface_cell": {"a": 7.23, "b": 10.98, "gamma": 90.0}}}, "ground_state": {"method": "r²SCAN", "program": "dft", "energy_above_hull_meV_per_atom": 0, "magnetic_order": "antiferromagnetic"}, "notes_on_the_results": {"notes": ["Another cut of this face gives 0.54 J/m².", "The remaining notes are on the crystal's structure and ground state.", "Without a U, the gap in r²SCAN of a compound with moments on an open d shell can be several times too narrow."]}, "run_times": {"this_property": ["The learned potential PET-OMat, first guess at the structure, which DFT may not use (44 atoms): 9 s on 4 vCPUs (AMD EPYC).", "The learned potential PET-OMat, screening and relaxations of candidate slabs, 5 runs: from 8 s (at most 96 atoms) to 11 min (at most 200 atoms, 7 faces) on 16 vCPUs (AMD EPYC), summing to 23 min.", "r²SCAN relaxation in a fixed cell, 10 runs (spin-polarised, cell with vacuum): from 1.9 min (88 atoms, 6 k-points, 6 steps) to 50 min (132 atoms, 10 k-points, 11 steps) on 16 vCPUs (Intel Xeon), summing to 2.3 h.", "r²SCAN relaxation in a fixed cell, 2 runs (220 atoms, 10 k-points, spin-polarised, cell with vacuum, 8 steps): 26 to 35 min each on 32 vCPUs (Intel Xeon).", "r²SCAN single point, 16 runs (spin-polarised): from 26 s (44 atoms, 24 k-points) to 12 min (44 atoms, 360 k-points) on 16 vCPUs (Intel Xeon), summing to 55 min.", "r²SCAN single point, 6 runs (spin-polarised, cell with vacuum): from 8.9 min (132 atoms, 35 k-points) to 35 min (220 atoms, 24 k-points) on 32 vCPUs (Intel Xeon), summing to 2.0 h.", "r²SCAN single point with band energies, 4 runs (spin-polarised): from 28 s (44 atoms, 18 k-points, bands at 1 k-point) to 36 min (132 atoms, 12 k-points, bands at 17 k-points, cell with vacuum) on 16 vCPUs (Intel Xeon), summing to 58 min.", "r²SCAN single point with band energies, 2 runs (220 atoms, 24 k-points, bands at 11 k-points, spin-polarised, cell with vacuum): 27 to 30 min each on 32 vCPUs (Intel Xeon).", "HSE06 single point with band energies (44 atoms, 18 k-points, bands at 3 k-points, spin-polarised): 2.6 min on 32 vCPUs (AMD EPYC).", "HSE06 single point, 3 runs (88 atoms, 4 k-points, spin-polarised, cell with vacuum): 7.2 to 8.0 min each on 16 vCPUs (Intel Xeon), summing to 23 min.", "Together these used 207 vCPU-hours.", "These runs were for 6 cuts of its faces together."]}}